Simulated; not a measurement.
{"formula": "Co2PdPtSi2", "space_group": "P4mm", "property": "electric field gradients and quadrupole couplings", "method": {"name": "r²SCAN", "program": "our DFT code", "known_error": "These runs use our DFT code's usual PAW data, as the ground state did."}, "notes": ["The gradients are for atoms at rest. Vzz is the tensor's principal value of largest size. A coupling is the size of eQVzz/h, for the isotope's tabulated quadrupole moment Q (Stone, IAEA, INDC(NDS)-0833, 2021). A site's number counts its element's sites in the structure's order.", "Spin–orbit coupling is left out, which can move the gradients at and beside Pt. In our tests it moved some heavy elements' by next to nothing, and Bi's in Bi₂Se₃ by over half.", "We haven't compared a gradient at Pt with measurement, so the known error doesn't cover it.", "The gradients are those of the magnetic state, whose order, uneven filling of the orbitals or slight distortion can give a site a gradient or an asymmetry that the structure's symmetry forbids. Where it makes a site's atoms differ, the largest is given. An NQR line leaves out the hyperfine field of that order, which would split it.", "The remaining notes are on the crystal's structure and ground state.", "r²SCAN puts the magnetic metals Cr, Fe and Co too low in energy beside many of their compounds, so one that has been made can seem unstable, most of all where that element is among its competing phases."], "caution": "Some of these results are doubtful; see the notes after them.", "structure": {"cell": {"a": 3.552, "c": 5.963}, "sites": [["Co", "2c", 0.5, 0, 0], ["Pd", "1a", 0, 0, 0.3694], ["Pt", "1b", 0.5, 0.5, 0.6348], ["Si", "1a", 0, 0, 0.7665], ["Si", "1b", 0.5, 0.5, 0.2343]], "relaxed_in": "r²SCAN", "starting_structure": "a calculated one from the Open Quantum Materials Database"}, "values": {"sites": {"Co": {"Vzz_1e21_V_per_m2": 1.3, "asymmetry": 0.35, "isotope": "59Co", "quadrupole_coupling_size_MHz": 13.2, "highest_NQR_line_MHz": 2.78}, "Pd": {"Vzz_1e21_V_per_m2": -4.85, "asymmetry": 0.0, "isotope": "105Pd", "quadrupole_coupling_size_MHz": 77.4, "highest_NQR_line_MHz": 23.2}, "Pt": {"Vzz_1e21_V_per_m2": -18.2, "asymmetry": 0.0, "Vzz_axis": "along c (towards a neighbouring Si)"}, "Si1": {"Vzz_1e21_V_per_m2": -1.28, "asymmetry": 0.0}, "Si2": {"Vzz_1e21_V_per_m2": -1.46, "asymmetry": 0.0}}}, "ground_state": {"method": "r²SCAN", "program": "our DFT code", "energy_above_hull_meV_per_atom": 74, "magnetic_order": "ferromagnetic", "kind_of_order_is_decided_in_this_method": false}, "notes_on_the_results": {"notes": ["By Löwdin's projections in our DFT code, Pt's d orbitals hold 9.03 electrons, and dxy + dx²−y² − (dxz + dyz)/2 − dz² is +0.08, with z along the axis of Vzz. These counts move charge from anions to cations, so they compare only between sites with like neighbours, and to about 0.03 electron. A positive imbalance makes Vzz more positive, but uneven p orbitals, which aren't counted, often outweigh it.", "The gradient at Pd and Pt is what is left of large parts that cancel. In our repeats of gradients over 0.3 × 10²¹ V/m² that passed our other checks, our DFT code's and VASP's sizes differed by over a quarter at 3 of 36 sites of Pd.", "At Co, Pd, Si1 and Si2, a coarser mesh of k-points may change the gradient by up to a quarter, or by 0.04 × 10²¹ V/m² where it is small.", "The remaining notes are on the crystal's structure and ground state.", "The magnetic order is undecided, since the lowest states are too close to rank with confidence. DFT often gives a metal weak moments that the real one lacks, so this one's may not be real."]}, "run_times": {"this_property": ["Our DFT code, r²SCAN single point with electric field gradients (6 atoms, 5,120 k-points, spin-polarised): 7.9 min on 4 vCPUs (Intel Xeon).", "Our DFT code, r²SCAN single point with electric field gradients on a coarser k-mesh as a check (6 atoms, 2,366 k-points, spin-polarised): 1.8 min on 4 vCPUs (Intel Xeon).", "Our DFT code, r²SCAN single point (6 atoms, 1,176 k-points, spin-polarised): 3.6 min on 4 vCPUs (Intel Xeon).", "Together these used 53 vCPU-minutes."]}}